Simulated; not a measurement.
{"formula": "Nb3VO8", "space_group": "Cm", "property": "magnetic ground state among collinear orders", "method": {"name": "r²SCAN", "program": "dft", "known_error": "On oxides and halides that come out as metals without a U in our tests, it told rightly whether a magnet has a net moment or is an antiferromagnet in 25 of 44, and gave moments to 32 of 38 that have no magnetic order. Its competing phases and elements may have used any of our builds. Put on one zero, their energies agreed within 0.13 meV per atom in nine of ten, but about one magnetic run in fifty ended in another state."}, "notes": ["The moments are spins alone, and a site's is that within a sphere whose radius is about 0.4 of its atom's shortest bond.", "A label such as Nb1 counts that element's sites, in the structure's order.", "The polarisation is averaged over about 0.1 eV.", "Moments that are too large can reverse the polarisation's sign, as they do in iron.", "In our tests r²SCAN made most magnetic metals' net moments too large, a few by over half. A weak moment can be several times too large, and even a large one may not be real.", "Without a U, r²SCAN can turn an insulating oxide or halide with moments into a metal."], "caution": "Some of these results are doubtful; see the notes after them.", "structure": {"cell": {"a": 12.388, "b": 3.977, "c": 6.714, "beta": 106.66}, "sites": [["Nb", "2a", 0, 0, 0], ["Nb", "2a", 0.1054, 0, 0.5891], ["Nb", "2a", 0.7911, 0, 0.5654], ["V", "2a", 0.6946, 0, 0.9879], ["O", "2a", 0.0412, 0, 0.303], ["O", "2a", 0.1533, 0, 0.9262], ["O", "2a", 0.2771, 0, 0.6108], ["O", "2a", 0.5284, 0, 0.9986], ["O", "2a", 0.6327, 0, 0.6405], ["O", "2a", 0.7551, 0, 0.2875], ["O", "2a", 0.8438, 0, 0.9233], ["O", "2a", 0.957, 0, 0.6515]], "relaxed_in": "r²SCAN", "starting_structure": "a calculated one from the Alexandria database"}, "values": {"magnetic_order": "ferromagnetic", "kind_of_order_is_decided_in_this_method": true, "net_moment_μB_per_formula_unit": 2.97, "magnetisation_T": 0.22, "site_moments_μB": {"Nb1": 0.15, "Nb2": 0.04, "Nb3": 0.08, "V": 1.77, "O6": -0.05}, "spin_polarisation_at_fermi_level_percent": 60, "list_of_orders": [{"order": "parallel spins", "energy_meV_per_magnetic_atom": 0}, {"order": "spins opposed in none of the V–V pairs at 4.00 Å, none at 6.50 Å and all at 6.69 Å", "energy_meV_per_magnetic_atom": 0.2}, {"order": "spins opposed in all of the V–V pairs at 4.00 Å, half at 6.50 Å and all at 6.69 Å", "energy_meV_per_magnetic_atom": 3.1}, {"order": "spins opposed in all of the V–V pairs at 4.00 Å, half at 6.50 Å and none at 6.69 Å", "energy_meV_per_magnetic_atom": 3.2}]}, "ground_state": {"method": "r²SCAN", "program": "dft", "energy_above_hull_meV_per_atom": 40}, "notes_on_the_results": {"notes": ["By their coarse meshes of k-points, the list's energies can be several meV off.", "The pairs that O bridges at over 140° are Nb–O–V at 3.76 Å (153°); Nb–O–Nb at 3.98 Å (160°); and V–O–V at 3.98 Å (149°).", "This is the lowest state found from 14 collinear starts. The list's distances and energies, per V, are from rougher runs with fewer k-points, on one structure close to the final one. With the two compared states relaxed and with the full k-points, the best other state lies 5.2 meV per V higher. The list leaves out further states, from +4.3 up."]}}